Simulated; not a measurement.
{"formula": "Ra2YbMoO6", "space_group": "R-3m", "property": "relaxed structure and formation energy", "method": {"name": "r²SCAN+U (U = 2.7 eV on Mo)", "program": "dft", "known_error": "On oxides and halides with a U in our tests, it missed measured formation enthalpies by 0.03 eV per atom and volumes by 1% on average."}, "notes": ["A learned potential took the relaxation's first steps, and DFT finished it. No distortion of lower symmetry was looked for, except any that an order of spins or orbitals brings, so the crystal may be unstable against one.", "The values with spin–orbit coupling rest on a further run, with no atom moved and the spins started along c. All the others leave it out.", "The hull is built from a list of measured and predicted phases of these elements, in the same method. Most of those were relaxed by a learned potential and then loosely by DFT, which in a few left the potential's cell as it was.", "The energies of the metals with a U, and of O₂, F₂ and Cl₂, each have a shift that is fitted to measured formation enthalpies.", "The formation energy is relative to bcc Ra, fcc Yb, Mo's fitted energy and O₂'s fitted energy.", "Our list of phases has no other structure of this formula, so none was compared.", "Nearly all the compounds of Ra from which the hull is built are copies of like elements' compounds, so a missing competing phase is likelier than usual.", "r²SCAN binds trivalent Yb too weakly, by about 0.6 eV for each Yb atom beyond its usual error, and divalent YbCl₂ by 0.4, in our tests against measurement. It also puts Yb's filled 4f levels too high, which narrows the gap of a compound of divalent Yb or closes it.", "Radium has no stable isotope, so this crystal is radioactive.", "r²SCAN+U can choose the wrong magnetic order, or give one to a crystal that really has none.", "With a U, an order of the d orbitals can distort a crystal far more than it really does."], "caution": "Some of these results are doubtful; see the notes after them.", "values": {"formation_energy_eV_per_atom": -2.934, "energy_above_hull_meV_per_atom": 0, "band_gap_eV": 0.0, "states_at_fermi_level_per_eV_per_atom": 0.32, "unenhanced_sommerfeld_coefficient_mJ_per_K2_per_mol_of_atoms": 0.76, "density_g_per_cm3": 8.99, "volume_Å3_per_atom": 15.09, "magnetic_order": "ferrimagnetic", "kind_of_order_is_decided_in_this_method": true, "net_moment_μB_per_formula_unit": 0.0, "formation_energy_with_spin_orbit_eV_per_atom": -2.943, "band_gap_with_spin_orbit_eV": 0.0, "states_at_fermi_level_with_spin_orbit_per_eV_per_atom": 0.33, "dimensions_of_bonding": 3, "is_polar": false, "nearest_neighbours_Å": {"Mo–O": 1.98, "Yb–O": 2.25, "Ra–O": 2.97}, "neighbours": {"Ra": "12 O (3 at 2.97, 3 at 2.99 and 6 at 3.00 Å) [RaO₁₂ cuboctahedron]", "Yb": "6 O at 2.25 Å [YbO₆ octahedron]", "Mo": "6 O at 1.98 Å [MoO₆ octahedron]", "O": "1 Mo at 1.98 Å, 1 Yb at 2.25 Å and 4 Ra (1 at 2.97, 1 at 2.99 and 2 at 3.00 Å)"}, "shortest_distances_of_other_pairs_Å": {"Ra–Mo": 3.63, "Ra–Yb": 3.64}, "lowest_mixture_of_other_formulas": [{"formula": "Ra3Yb2MoO9", "space_group": "P-3m1", "share_of_atoms": 0.75, "formation_energy_eV_per_atom": -3.019, "structure_is_by_analogy": true}, {"formula": "RaMoO3", "space_group": "I4/mmm", "share_of_atoms": 0.25, "formation_energy_eV_per_atom": -2.531, "structure_is_by_analogy": true}], "energy_above_that_mixture_meV_per_atom": -37}, "structure": {"cell": {"a": 5.994, "c": 14.544}, "sites": [["Ra", "6c", 0, 0, 0.2506], ["Yb", "3a", 0, 0, 0], ["Mo", "3b", 0, 0, 0.5], ["O", "18h", 0.1568, 0.8432, 0.5771]], "relaxed_in": "r²SCAN+U (U = 2.7 eV on Mo)", "before_relaxation": {"source": "a guess, made by putting other elements into another crystal's structure, with its cell estimated from like compounds, by learned potentials and a fit to DFT's volumes", "space_group": "Fm-3m", "cell": {"a": 8.506}, "sites": [["Ra", "8c", 0.25, 0.25, 0.25], ["Yb", "4a", 0, 0, 0], ["Mo", "4b", 0.5, 0.5, 0.5], ["O", "24e", 0.2668, 0, 0]]}}, "notes_on_the_results": {"notes": ["The states at the Fermi level are averaged over about 0.1 eV. Its bands overlap so little that this average may be what gives it most of them, so they and the Sommerfeld coefficient are only rough.", "The crystal's structure is within 0.1 Å of space group Fm-3m.", "The crystal's relaxation began in space group Fm-3m with 10 atoms in the primitive cell, and didn't keep that symmetry.", "Through its 12 O, Ra shares faces with 6 Ra, 4 Yb and 4 Mo, and corners with 12 Ra. Through its 6 O, Yb shares faces with 8 Ra, and corners with 6 Mo. Through its 6 O, Mo shares faces with 8 Ra, and corners with 6 Yb.", "The starting structure's symmetry leaves electrons in a partly filled degenerate level, so strains that split it were tried too, and led to this state.", "Occupations of the d shells' natural orbitals, out of 1 for each spin, with U = 2.7 eV on Mo: Mo, majority 0.85, 0.40 × 2, 0.36 × 2 and minority 0.38 × 2, 0.30 × 2, 0.25.", "The electrons with a U may settle in several states, and this is the lowest that a search found in this cell. The orbitals with a U have less symmetry than the starting structure, and the atoms were free to follow.", "Any gap is under 0.05 eV, as the valence and conduction bands touch or nearly do. They are at most 0.01 eV apart.", "With spin–orbit coupling any gap is at most 0.01 eV.", "The crystal comes out as a metal with its U, which suits insulators: a U favours moments, and an order of charges or orbitals that would open a gap can be missed."]}, "run_times": {"relaxation_and_ground_state": ["The learned potential PET-MAD, first guess at the structure, which DFT may not use (10 atoms): 14 s on 4 vCPUs (AMD EPYC).", "r²SCAN+U single point, 19 runs (10 atoms): from 24 s (6×6×6 k-mesh, light settings) to 5.5 min (6×6×6 k-mesh, spin-polarised, light settings) on 4 vCPUs (Intel Xeon), summing to 53 min.", "r²SCAN+U single point, 7 runs (20 atoms, 108 k-points, spin-polarised, light settings): 2.6 to 15 min each on 16 vCPUs, summing to 60 min.", "r²SCAN+U search for the lowest filling of the orbitals, 2 runs (10 atoms, 16 k-points, spin-polarised, light settings): 12 to 34 s each on 4 vCPUs (Intel Xeon).", "r²SCAN+U relaxation, 5 runs (spin-polarised): from 83 s (10 atoms, 6×6×6 k-mesh, 6 steps) to 42 min (20 atoms, 196 k-points, 7 steps) on 16 vCPUs (Intel Xeon), summing to 66 min.", "r²SCAN+U single point, with its SCF unconverged, 2 runs (20 atoms, 108 k-points, spin-polarised, light settings): 6.8 to 9.2 min each on 4 vCPUs (Intel Xeon).", "r²SCAN+U relaxation, with its SCF unconverged, 3 runs (spin-polarised): from 2.0 min (20 atoms, 150 k-points) to 3.5 min (20 atoms, 196 k-points) on 16 vCPUs (Intel Xeon), summing to 8.6 min.", "r²SCAN+U single point with band energies, 2 runs (10 atoms, 676 k-points, spin-polarised): 4.7 min (bands at 20 k-points) and 5.2 min (bands at 165 k-points) on 16 vCPUs (Intel Xeon).", "r²SCAN+U single point with density of states (10 atoms, 5×5×5 k-mesh, 10×10×10 k-mesh for the density of states, spin-polarised): 39 s on 16 vCPUs (AMD EPYC).", "r²SCAN+U+SOC single point with density of states (10 atoms, 5×5×5 k-mesh, 10×10×10 k-mesh for the density of states): 3.0 min on 16 vCPUs (AMD EPYC).", "r²SCAN+U+SOC single point with band energies (10 atoms, 5×5×5 k-mesh, bands at 15 k-points): 2.7 min on 16 vCPUs (AMD EPYC).", "Together these used 45 vCPU-hours."]}}